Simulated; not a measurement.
{"formula": "Be2(BO3)F", "space_group": "R-3c", "property": "surface energy and band edges", "of": {"face": "(1 0 -1 7)", "terminations": ["O (out of BeO), with Be (out of BeO) at 0.31 Å and BO at 0.81 Å beneath it as cut", "O (out of BeO), with F at 0.15 Å, Be (out of BeO) at 0.31 Å and BO at 0.81 Å beneath it as cut"]}, "method": {"name": "r²SCAN on a slab", "program": "dft"}, "notes": ["The cut isn't flat, but goes round some atoms.", "The cut breaks 7.4 Be–O (1.62 Å) and 1.8 Be–F (1.57 Å) bonds per nm², for the two new faces together.", "The slab's two sides differ, so its energy and stress are their means, and any pair of numbers is in the order of the terminations.", "The slab is bare and stoichiometric. A learned potential (PET-OMat) chose its cut.", "The remaining notes are on the crystal's structure and ground state.", "The gap in r²SCAN is typically 20 to 30% too narrow, by our tests."], "caution": "Some of these results are doubtful; see the notes after them.", "values": {"mean_surface_energy_J_per_m2": null, "ionisation_energy_eV": null, "electron_affinity_eV": null}, "structure": {"cell": {"a": 4.438, "c": 24.951}, "sites": [["Be", "12c", 0, 0, 0.0629], ["B", "6a", 0, 0, 0.25], ["O", "18e", 0.3087, 0, 0.25], ["F", "6b", 0, 0, 0]], "relaxed_in": "r²SCAN", "starting_structure": "a measured one from the Crystallography Open Database", "slab": {"atoms": 84, "thickness_A": 15.7, "surface_cell": {"a": 4.44, "b": 12.43, "gamma": 100.3}}}, "ground_state": {"method": "r²SCAN", "program": "dft", "energy_above_hull_meV_per_atom": 0, "magnetic_order": "none"}, "notes_on_the_results": {"notes": ["As cut, the slab has an electric field inside, from a polar cut or from charge that passes between its sides, and it wasn't relaxed. Another termination of this face needn't have one. Such a field tilts a slab's levels, and makes its energy depend on its thickness. So its figures are unreliable, and none is given as a value."], "on_the_method": {"known_error": "None applies, since it gives no value."}}, "run_times": {"this_property": ["The learned potential PET-OMat, first guess at the structure, which DFT may not use (14 atoms): 10 s on 4 vCPUs (AMD EPYC).", "The learned potential PET-OMat, screening and relaxations of candidate slabs, 4 runs (at most 128 atoms): from 2.6 min (1 face) to 12 min (13 faces) on 16 vCPUs (AMD EPYC), summing to 24 min.", "r²SCAN relaxation in a fixed cell, 6 runs (cell with vacuum): from 21 s (84 atoms, 12 k-points, 5 steps) to 45 s (112 atoms, 8 k-points, 6 steps) on 16 vCPUs (AMD EPYC), summing to 2.7 min.", "r²SCAN single point, 10 runs: from 9 s (56 atoms, 6 k-points, cell with vacuum) to 2.3 min (84 atoms, 65 k-points, cell with vacuum) on 16 vCPUs (AMD EPYC), summing to 5.5 min.", "r²SCAN single point, 6 runs: from 6 s (14 atoms, 100 k-points) to 30 s (56 atoms, 6 k-points, cell with vacuum) on 4 vCPUs, summing to 98 s.", "r²SCAN single point with band energies, 3 runs (cell with vacuum): from 31 s (84 atoms, 15 k-points, bands at 21 k-points) to 80 s (112 atoms, 10 k-points, bands at 21 k-points) on 16 vCPUs (AMD EPYC), summing to 2.6 min.", "r²SCAN single point with band energies, 2 runs (14 atoms, bands at 1 k-point): 4 s (49 k-points) and 6 s (50 k-points) on 4 vCPUs.", "HSE06 single point, 4 runs: from 7 s (14 atoms, 49 k-points) to 45 s (70 atoms, 3 k-points, cell with vacuum) on 16 vCPUs (AMD EPYC), summing to 2.3 min.", "Together these used 10 vCPU-hours.", "These runs were for 4 cuts of its faces together."]}}